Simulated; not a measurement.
{"formula": "Na2Mn(SO4)2", "space_group": "C2/c", "property": "band gap and magnetic moments under pressure", "method": {"name": "r²SCAN+U (U = 1.7 eV on Mn), from cells of slightly less and more volume with the shape and atoms relaxed, at 0 K", "program": "dft", "known_error": "In our tests of r²SCAN on nine mostly stiff crystals without moments, the gap's dE/d ln V was on average 1.0 eV from the measured one and its dE/dP 7 meV per GPa, though a soft crystal's error per GPa can be many times that, and those tests say nothing of a magnet's slopes."}, "notes": ["The remaining notes are on the crystal's structure and ground state.", "In our tests on oxides of divalent Mn or Ni, the gap in r²SCAN with a U was mostly too narrow, by up to 1.8 eV.", "r²SCAN+U can choose the wrong magnetic order, or give one to a crystal that really has none."], "values": {"gap_slope_with_pressure_meV_per_GPa": 60.4, "gap_slope_with_log_volume_eV": -2.66, "least_direct_gap_slope_with_log_volume_eV": -2.6, "log_moment_slope_with_log_volume": 0.01, "hydrostatic_bulk_modulus_GPa": 44.0}, "structure": {"cell": {"a": 10.065, "b": 8.132, "c": 8.676, "beta": 116.68}, "sites": [["Na", "8f", 0.137, 0.0531, 0.4404], ["Mn", "4e", 0, 0.5789, 0.25], ["S", "8f", 0.1901, 0.2866, 0.1872], ["O", "8f", 0.1111, 0.1278, 0.1409], ["O", "8f", 0.1463, 0.3951, 0.0357], ["O", "8f", 0.1464, 0.2387, 0.731], ["O", "8f", 0.1543, 0.3689, 0.3173]], "relaxed_in": "r²SCAN+U (U = 1.7 eV on Mn)", "starting_structure": "a calculated one from the Materials Project"}, "ground_state": {"method": "r²SCAN+U", "program": "dft", "energy_above_hull_meV_per_atom": 1, "band_gap_eV": 5.01, "magnetic_order": "antiferromagnetic"}, "notes_on_the_results": {"notes": ["With 2% less and more volume (steps of 0.02 in ln V), and the shape and atoms relaxed, in the same magnetic order, the pressure changes by +0.93 and −0.83 GPa, which is a bulk modulus of 44.0 GPa. Each 1% of volume changes a by 0.31%, b by 0.34% and c by 0.49%, and the angles too.", "The r²SCAN+U gap changes by +56 meV when squeezed and by −50 meV when stretched, so dE/d ln V is −2.66 eV and dE/dP is 60.4 meV per GPa.", "The least direct gap changes by +55 meV when squeezed and by −49 meV when stretched, so its dE/d ln V is −2.60 eV and its dE/dP is 59.1 meV per GPa.", "The integral of the spin density's size, which is 0.38 μB per atom, changes by −0.01% when squeezed and by +0.01% when stretched, so d ln m/d ln V is 0.01."]}, "run_times": {"this_property": ["r²SCAN+U relaxation in a fixed cell, 9 runs (52 atoms, 72 k-points, spin-polarised): from 53 s (2 steps) to 1.8 min (7 steps) on 16 vCPUs (AMD EPYC), summing to 13 min.", "r²SCAN+U single point with band energies, 3 runs (52 atoms, 72 k-points, bands at 48 k-points, spin-polarised): 63 to 74 s each on 16 vCPUs (AMD EPYC), summing to 3.4 min.", "Together these used 4.3 vCPU-hours."]}}